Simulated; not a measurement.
{"title": "Diffusion of Pd through Mo₂C, by Mo vacancies", "series": ["Guests in Mo₂C, on the Mo site", "Pd in conducting carbides, on a metal's site"], "method": "Plane-wave PAW DFT in our DFT code, in a neutral periodic cell of the ideal crystal, of fixed size, at 0 K, with no zero-point energy or spin–orbit coupling. The learned potential PET-OMat-S 1.0 proposed starting structures, and gives none of the values. r²SCAN relaxed them with quicker settings: a 2×2×2 k-mesh, a smearing of 0.2 eV, coarser grids, larger cores for a host's late metals, and plane waves that fade out around 390 eV. r²SCAN's energies are single points at those structures, on a 6×6×5 mesh (interpolated from a coarser one) with that cutoff at 450 eV and a search for lower electronic and magnetic states, and are extrapolated from a smearing of 0.1 eV to none. PBEsol, RPBE and optB86b-vdW gave single points on the coarse mesh, with spin only where r²SCAN has moments and with those structures stretched to each one's own lattice, and take r²SCAN's correction for the mesh.", "search": "The potential found 51 forms and tried 179 paths between them. r²SCAN then made 27 relaxations, screened the saddles that could matter by single points, and made 27 climbing-image elastic bands, from bent starts. No saddle's vibrations were calculated. The search allows one vacancy, within 5.6 Å of the guest, and at most one host atom on a wrong site, so it leaves out clusters of vacancies. This is diffusion through the perfect lattice, while in a real film grain boundaries are often much faster.", "definitions": "The migration barrier is the highest saddle of the lowest path found on which the guest can travel without end, over the defect's lowest form. The pair has to travel as a whole, so the vacancy must also get round the guest, or leave it and come back. A binding energy is positive where the two attract. The activation energies are the highest saddle over the lone guest on its site, with and without the cost of making the vacancy, and hold at low temperature while few guests are paired. But where a vacancy costs less than the binding energy, most guests on these sites are paired in equilibrium, so the one with equilibrium vacancies counts from the pair, and equals the migration barrier. Clusters aren't allowed for. A guest that prefers another sort of site has to pay that difference too. A removed host atom goes to a reservoir at either of two limits. Each is where the host meets that pure element (body-centred cubic Mo; diamond) or, if that comes first, where the other element's vacancies cost nothing. Each method has its own limits, which are named as in r²SCAN. These are outer bounds, which ignore antisites, the host's other compounds and any that the guest would form. A relaxation volume is by how much the defect would swell the crystal at a fixed shape (which the bulk modulus also assumes), and directions are on the conventional cell's three axes.", "known_errors": "Against measurements, the main method's activation energies with equilibrium vacancies, taken at a pure element's chemical potential or midway between the two and not at these records' narrower limits, were 51% off on average (2.25 eV, and at worst 101% too high, for Mo in MoSi₂) for 10 cases in TiC, ZrC, NbC, NiAl, MoSi₂, TiSi₂, CoSi₂ and TiN, and 9 were too high. That misses our mark for the values. The other functionals erred alike. The cell's size and the search's limits explain a part. The rest, which wasn't tested, is probably that real samples are off stoichiometry, and diffuse by clusters of defects or along boundaries. So diffusion in a real film may be many decades faster. The barrier wasn't checked apart from the other terms. In tests, a final mesh 1.6 times as dense moved 9 barriers by 0.01 eV on average (0.4% of their size, and 0.03 eV at most), and 21 vacancies' formation energies by 0.03 eV on average (1.4% of their size, and 0.13 eV at most). Cells of twice the size moved 14 barriers by 0.09 eV on average (3.0% of their size, and 0.39 eV at most), and 12 vacancies' formation energies by 0.07 eV on average (2.3% of their size, and 0.29 eV at most). VASP in our DFT code's place moved 7 barriers by 0.01 eV on average (0.3% of their size, and 0.02 eV at most), and 4 vacancies' formation energies by 0.01 eV on average (0.3% of their size, and 0.02 eV at most). The search can miss a lower path or form. Of 53 routes that a test searched again, twice as hard and with other potentials, 4 ended with a saddle or a resting form over 0.1 eV lower, and 2 with one that much higher, by up to 23% of the barrier. Binding energies are less sure in proportion. The denser mesh moved 7 of them by 0.03 eV on average (9% of their size, and 0.06 eV at most), and the larger cells moved 10 by 0.04 eV (10%, and 0.14 eV at most).", "host": {"name": "Mo₂C", "structure": "anti-α-PbO₂ type", "space_group": "Pbcn (60)", "r²SCAN lattice constants, Å": [4.725, 6.052, 5.209], "r²SCAN bulk modulus, GPa": 308, "supercell": "144 sites, at least 12.05 Å from their images", "formation energy, eV per atom": {"r²SCAN": -0.17, "PBEsol": -0.2, "RPBE": -0.18, "optB86b-vdW": -0.19}, "r²SCAN mean Bader charges, e": {"Mo": 0.8, "C": -1.61}, "r²SCAN chemical potentials, in eV from the pure elements'": {"Mo-rich": {"Mo": 0.0, "C": -0.51}, "C-rich": {"Mo": -0.25, "C": 0.0}}}, "values": {"migration barrier, eV": {"r²SCAN": 2.84, "PBEsol": 2.96, "RPBE": 2.79, "optB86b-vdW": 2.85}, "vacancy's formation energy, eV": {"against pure Mo": {"r²SCAN": 2.52, "PBEsol": 2.93, "RPBE": 2.46, "optB86b-vdW": 2.77}, "Mo-rich": {"r²SCAN": 2.52, "PBEsol": 2.93, "RPBE": 2.46, "optB86b-vdW": 2.77}, "C-rich": {"r²SCAN": 2.27, "PBEsol": 2.63, "RPBE": 2.19, "optB86b-vdW": 2.49}}, "activation energy with equilibrium vacancies, eV": {"Mo-rich": {"r²SCAN": 4.91, "PBEsol": 5.45, "RPBE": 4.82, "optB86b-vdW": 5.19}, "C-rich": {"r²SCAN": 4.65, "PBEsol": 5.14, "RPBE": 4.55, "optB86b-vdW": 4.91}}, "binding energy of the lowest pair, eV": {"r²SCAN": 0.45, "PBEsol": 0.45, "RPBE": 0.43, "optB86b-vdW": 0.43}, "activation energy at a fixed concentration of vacancies, eV": {"r²SCAN": 2.38, "PBEsol": 2.52, "RPBE": 2.36, "optB86b-vdW": 2.42}, "r²SCAN binding energy of a pair 5.17 Å apart, partly with the quicker settings, eV": -0.01, "the path's highest hop that moves the guest": {"in which": "the guest moves 3.01 Å", "its top over the lowest pair, eV": {"r²SCAN": 1.94, "PBEsol": 1.98, "RPBE": 1.84, "optB86b-vdW": 1.93}}, "directions": "That barrier is for travel along [0 0 1] or any equivalent. A vacancy that goes further than 5.6 Å from the guest wasn't tried, and might open more directions at that barrier.", "migration barrier within the (0 1 0) plane or any equivalent (an upper bound), eV": {"r²SCAN": 2.95, "PBEsol": 3.09, "RPBE": 2.9, "optB86b-vdW": 2.96}, "migration barrier in all three dimensions (an upper bound), eV": {"r²SCAN": 2.96, "PBEsol": 3.09, "RPBE": 2.95, "optB86b-vdW": 2.96}, "agreement": "r²SCAN, PBEsol, RPBE and optB86b-vdW put the migration barrier from 2.79 to 2.96 eV, a spread of 6% of r²SCAN's value."}, "rates": {"about": "Each is log₁₀ of a rate in s⁻¹, as ν exp(−E/kT) with that functional's energy. ν is 3.8 THz, the frequency in a sine-shaped well of the limiting hop's r²SCAN height, length and mass. That leaves out the entropy and the number of equivalent hops, which can add two or more decades, and an error of 0.1 eV is 0.75 decades at 400 °C.", "one pair's passages over the highest saddle": {"100 °C": {"r²SCAN": -25.7, "PBEsol": -27.5, "RPBE": -25.1, "optB86b-vdW": -25.9}, "400 °C": {"r²SCAN": -8.7, "PBEsol": -9.6, "RPBE": -8.3, "optB86b-vdW": -8.8}, "800 °C": {"r²SCAN": -0.7, "PBEsol": -1.3, "RPBE": -0.5, "optB86b-vdW": -0.8}}}, "the lowest form, in r²SCAN": {"form": "The guest is on a site of Mo, 0.05 Å from its centre. Empty site: Mo (2.9 Å from the guest).", "guest's nearest atoms' distances, Å": {"C": [2.09, 2.16, 2.16]}, "guest's Bader charge, e": -0.07, "guest's Bader volume, Å³": 16.5, "guest's moment, μB": 0.0, "relaxation volume, Å³": -4.3, "atoms around the guest (x y z from it, Å)": "C 1.18 -1.51 -0.85; C -1.26 1.52 -0.87; C -1.23 0.01 1.77; Mo 2.30 0.05 -1.75; Mo 2.36 -1.53 0.85; Mo -0.04 1.49 -2.54; Mo -2.43 1.48 0.87; Mo -2.41 -1.52 0.91; Mo -0.05 -3.00 0.01; Mo -0.05 -1.55 -2.57; Mo -0.01 1.48 2.63; Mo -0.09 3.04 0.08; Mo -0.10 -1.53 2.65; Mo -2.50 0.09 -1.76"}, "the highest saddle, in r²SCAN": {"on a hop in which": "an atom of Mo moves 2.9 Å", "that atom's nearest atoms' distances, Å": {"C": [2.06, 2.1], "Mo": [2.54, 2.59]}, "guest's nearest atoms' distances, Å": {"C": [2.12, 2.13, 2.2]}, "guest's Bader charge, e": -0.09, "guest's Bader volume, Å³": 16.1, "guest's moment, μB": 0.0, "relaxation volume, Å³": -1.7, "atoms around the guest (x y z from it, Å)": "C 1.15 -1.49 -0.97; C -1.34 -0.05 1.65; C -1.23 1.53 -1.00; Mo -2.30 1.61 0.78; Mo 2.38 -1.52 0.72; Mo -0.03 1.47 2.55; Mo 2.31 0.03 -1.86; Mo -0.14 -1.50 2.55; Mo 2.40 1.59 0.79; Mo 0.05 -3.03 -0.13; Mo -0.03 1.52 -2.66; Mo -0.05 3.08 -0.09; Mo -0.04 -1.54 -2.69; Mo -2.48 0.10 -1.85"}, "path": {"about": "Energies here are r²SCAN's with the quicker settings, over form A, which is the lowest with the final ones. These hops can be repeated without end, and each round advances the guest by 5.21 Å along [0 0 1] on average.", "forms": {"A": {"energy, eV": 0.0, "form": "The guest is on a site of Mo, 0.05 Å from its centre. Empty site: Mo (2.9 Å from the guest)."}, "B": {"energy, eV": 0.32, "form": "The guest is on a site of Mo, 0.1 Å from its centre. Empty site: Mo (4.1 Å from the guest)."}, "C": {"energy, eV": 0.41, "form": "The guest is on a site of Mo, 0.08 Å from its centre. Empty site: Mo (3.0 Å from the guest)."}, "D": {"energy, eV": 0.42, "form": "The guest is on a site of Mo, 0.1 Å from its centre. Empty site: Mo (2.9 Å from the guest)."}, "E": {"energy, eV": 0.43, "form": "The guest is on a site of Mo, 0.1 Å from its centre. Empty site: Mo (4.8 Å from the guest)."}, "F": {"energy, eV": 0.4, "form": "The guest is on a site of Mo, 0.07 Å from its centre. Empty site: Mo (3.0 Å from the guest)."}, "G": {"energy, eV": 0.35, "form": "The guest is on a site of Mo, 0.08 Å from its centre. Empty site: Mo (3.0 Å from the guest)."}, "H": {"energy, eV": 0.39, "form": "The guest is on a site of Mo, 0.18 Å from its centre. Empty site: Mo (2.7 Å from the guest)."}}, "hops": [{"from": "B", "to": "C", "in which": "an atom of Mo moves 2.91 Å", "top, eV": 2.58}, {"from": "C", "to": "D", "in which": "an atom of Mo moves 2.81 Å", "top, eV": 2.69}, {"from": "D", "to": "E", "in which": "an atom of Mo moves 2.9 Å", "top, eV": 2.79}, {"from": "E", "to": "F", "in which": "an atom of Mo moves 2.78 Å", "top, eV": 2.64}, {"from": "F", "to": "F", "in which": "the guest moves 3.01 Å", "top, eV": 1.94}, {"from": "F", "to": "E", "in which": "an atom of Mo moves 2.78 Å", "top, eV": 2.64}, {"from": "E", "to": "D", "in which": "an atom of Mo moves 2.9 Å", "top, eV": 2.79}, {"from": "D", "to": "C", "in which": "an atom of Mo moves 2.81 Å", "top, eV": 2.69}, {"from": "C", "to": "G", "in which": "the guest moves 2.97 Å", "top, eV": 1.67}, {"from": "G", "to": "H", "in which": "an atom of Mo moves 2.93 Å", "top, eV": 2.66}, {"from": "H", "to": "H", "in which": "the guest moves 2.57 Å", "top, eV": 1.13}, {"from": "H", "to": "G", "in which": "an atom of Mo moves 2.93 Å", "top, eV": 2.66}, {"from": "G", "to": "C", "in which": "the guest moves 2.97 Å", "top, eV": 1.67}, {"from": "C", "to": "B", "in which": "an atom of Mo moves 2.91 Å", "top, eV": 2.58}]}, "run_times": ["r²SCAN relaxation of the perfect supercell, in our DFT code (144 atoms): 133 s on 16 vCPUs (AMD EPYC).", "r²SCAN single points at the full cutoff, on the fine mesh with a search for lower electronic states, and on the coarse mesh, in our DFT code, 2 runs (143 to 144 atoms): 696 to 727 s each on 32 vCPUs (AMD EPYC).", "single points in PBEsol, RPBE, optB86b-vdW, in our DFT code, 2 runs (143 to 144 atoms): 348 to 395 s each on 8 vCPUs (AMD EPYC).", "relaxations of a reference crystal or molecule in each functional, in our DFT code, 8 runs (1 to 12 atoms): 5 to 66 s each on 8 vCPUs (AMD EPYC, Intel Xeon).", "a search for forms and paths with the learned potential PET-OMat-S 1.0, which only proposes structures (143 atoms): 1,441 s on 8 vCPUs (AMD EPYC).", "a stretch of the search for the lowest path, which is many r²SCAN relaxations and elastic bands, in our DFT code (143 atoms): 687 s on one H100.", "r²SCAN single points at the full cutoff, on the fine mesh with a search for lower electronic states, and on the coarse mesh, in our DFT code, 12 runs (143 to 144 atoms): 42 to 87 s each on one H100.", "single points in PBEsol, RPBE, optB86b-vdW, in our DFT code, 2 runs (143 to 144 atoms): 12 to 113 s each on one H100.", "a search for single sites' forms with the learned potential PET-OMat-S 1.0, which only proposes structures, 2 runs (143 to 144 atoms): 74 to 343 s each on 4 vCPUs (AMD EPYC, Intel Xeon).", "r²SCAN relaxations of one site, in our DFT code, 2 runs (143 to 144 atoms): 202 to 1,645 s each on 8 vCPUs (AMD EPYC, AMD EPYC 9755)."]}